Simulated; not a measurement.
{"formula": "Ni2IrPt5", "space_group": "Pbam", "property": "magnetic ground state among collinear orders", "method": {"name": "r²SCAN", "program": "dft", "known_error": "On metals of V to Ni other than oxides and halides in our tests, it told rightly whether a magnet has a net moment or is an antiferromagnet in 82 of 96, made strong magnets' net moments 14% too large on average, and gave moments to 13 of 22 that have no magnetic order. Its competing phases and elements may have used any of our builds. Put on one zero, their energies agreed within 0.13 meV per atom in nine of ten, but about one magnetic run in fifty ended in another state."}, "notes": ["The moments are spins alone, and a site's is that within a sphere whose radius is about 0.4 of its atom's shortest bond.", "The values with spin–orbit coupling rest on a further run, with no atom moved and the spins started along c. All the others leave it out.", "Plain r²SCAN's moments in the antiferromagnetic metals that we tested were about right where the measured ones are large, but 1 to 2 μB too high where those are about 2 μB or less. Plain r²SCAN also gives moments, small or large, to many metals that have no magnetic order."], "caution": "Some of these results are doubtful; see the notes after them.", "structure": {"cell": {"a": 5.434, "b": 10.856, "c": 3.835}, "sites": [["Ni", "4g", 0.2489, 0.1237, 0], ["Ir", "2b", 0, 0, 0.5], ["Pt", "2d", 0, 0.5, 0.5], ["Pt", "4g", 0.2479, 0.8775, 0], ["Pt", "4h", 0.0037, 0.2467, 0.5]], "relaxed_in": "r²SCAN", "starting_structure": "a calculated one from the Alexandria database"}, "values": {"magnetic_order": "antiferromagnetic", "kind_of_order_is_decided_in_this_method": true, "net_moment_μB_per_formula_unit": 0.0, "site_moments_μB": {"Ni": [1.06, -1.06]}, "with_spin_orbit": {"sizes_of_spin_moments_μB": {"Ni": 1.0}}, "without_it_on_the_same_k_points": {"sizes_of_spin_moments_μB": {"Ni": 1.05}}, "list_of_orders": [{"order": "the ground state's order (spins opposed in all of the Ni–Ni pairs at 3.81 Å, all at 3.83 Å and all at 3.87 Å)", "energy_meV_per_magnetic_atom": -2.7}, {"order": "parallel spins (0.5 μB on Ir)", "energy_meV_per_magnetic_atom": 0}, {"order": "spins opposed in half of the Ir–Ni pairs at 2.70 Å, none of the Ni–Ni pairs at 3.81 Å, 2/3 at 3.83 Å and none at 3.87 Å (0.2 μB on Ir)", "energy_meV_per_magnetic_atom": 18.3}]}, "ground_state": {"method": "r²SCAN", "program": "dft", "energy_above_hull_meV_per_atom": 51}, "notes_on_the_results": {"notes": ["By their coarse meshes of k-points, the list's energies can be several meV off.", "Spins are opposed in all of the Ni–Ni pairs at 3.81 Å and in all at 3.83 Å.", "This is the lowest state found from 26 collinear starts. The list's distances and energies, per Ni, are from rougher runs with fewer k-points, on the structure relaxed from parallel spins. With the two compared states relaxed and with the full k-points, this state lies 6.0 meV per Ni below parallel spins. The list leaves out further states, from +19.0 up."]}}